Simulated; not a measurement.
{"defect": "Pt in place of Si", "passivant": "H", "place": "3.9 Å into the Si from interface 1, Si(001) under Si₃N₄", "stack": "Si₃N₄ on Si(001)", "series": ["H beside an impurity on one Si site of Si (at Si97) in a stack of Si₃N₄ on Si(001), by the impurity"], "model": "The clean cell has 253 atoms and is 11.5 × 11.5 Å in the plane. It repeats 19 Å of Si and 10 Å of amorphous Si₃N₄, with no vacuum. In the plane the Si has r²SCAN's lattice constant (a = 5.444 Å). The film is one small network of about 2.9 g/cm³, which stands in for the glass. 12% of its atoms are H, which its band edges and permittivity leave out. The channel's atoms with one, two and three bonds to N number 1, 6 and 2 at interface 1, and 2, 5 and 3 at interface 2. The cell has one twofold N atom and one fourfold N atom. The cell is one of 48 networks that were annealed by switching bonds under a model of springs, with 18 H atoms on chosen sorts of site. The learned potential PET-MAD relaxed the lowest, and r²SCAN chose among eight for a low energy, a clean gap, a small field in the channel and a usual density. The cell was aged until 47 anneals and pushes with PET-MAD proposed nothing that r²SCAN put 0.01 eV lower. r²SCAN then relaxed its atoms and its period. A real interface has many local structures, and this is only one.", "method": "Plane-wave PAW DFT in our DFT code, with waves that fade out about a cutoff of 510 eV and end at 561, the one k-point (¼, ¼, ¼) and 0.01 eV of Gaussian smearing. The meta-GGA r²SCAN and the screened hybrid HSE06 each relaxed all the atoms, at a fixed lattice. The learned potential PET-MAD, which knows no charge, relaxed 46 starts of the bare defect and 74 with the passivant, and proposed their forms. Rough neutral single points, and then the relaxed states' orbitals, suggested which charges could be stable with the Fermi level between about -0.3 and 1.4 eV on HSE06's scale below. No charge past ±4 was tried, nor past ±2 in a cell that differs from the clean one only by an O atom or an added H. r²SCAN relaxed the likeliest forms, and any that were built by rule, with the charge +2, +1, 0, −1, −2, −3 or −4 when bare and +1, 0, −1, −2 or −3 with the passivant. In each charge that the bare defect or the passivated one held, it also relaxed any new form among the lowest two that another learned potential found from those forms and 32 or more distortions. For the bare and the passivated defect that search had two rounds, whose starts and forms are counted together, repeats included. The second had more and other distortions, and handed up to twice as many forms to r²SCAN. HSE06 relaxed the lowest of them, and further starts. Each charge's lowest state was then solved again with a free spin and a search for lower electronic states. A charge counts only if it stays at the defect, and its periodic images are removed by this study's own solution of Komsa and Pasquarello's model for layered dielectrics. The single points are only of the charges that HSE06 holds. So small a cell can't show a shallow level. A layer's band edges are calculated apart, in the same functional on a k-mesh, and lined up by the potential at its inner atoms. They are the bulk material's, and lack a thin layer's confinement, though a monolayer's are those of the lone sheet. A crystal's have r²SCAN's shift from spin–orbit coupling, which nothing else has, and a glass's lie in the tails of its bands. No energy has vibrations or temperature.", "known_errors": "Against 10 measured activation energies of H₂'s reaction with dangling bonds and of the H's loss, with zero-point terms, HSE06 was 0.35 eV off on average (16% of their size). That missed our marks, but beat predicting no change between like cases. The others' mean misses were: HISS 0.36 eV (17%), r²SCAN 0.39 eV (18%). At the Si and Ge of a channel, its barriers counted from H₂ in the gas were on average 0.33 eV too low (21%), and its energies to free an H atom 0.48 eV too high (18%). Some of the measured barriers count from H₂ dissolved in the oxide, which could move that first error by 0.1 eV (6%) either way. Those are all in Si, SiGe, SiC or SiO₂, and no other material's, passivant's or step's energy was checked. r²SCAN's anharmonic X–H stretches were on average 2.6% from 12 measured ones, some of them on free surfaces. That failed our check, as it did no better between like cases than predicting no change. Against 10 measured levels of dangling bonds at Si and SiC under SiO₂, HSE06 was 0.58 eV off on average (28% of the gap). That failed our check, as it did no better between like cases than predicting no change. On Si its +1/0 levels were on average 0.31 eV too low (28%), and its 0/−1 levels 0.13 eV too high (12%). On SiC those of a C adatom over a second-layer C, which may not be the measured centre, were 2.01 eV too high (62%). Against 46 measured levels of main-group defects in bulk crystals, placed in the middle of such stacks' channels, HSE06 gave a value for 43, and was 0.13 eV off on average (7% of the gap). That missed our marks, but beat predicting no change between like cases. Against 24 measured levels of transition metals placed likewise, HSE06 was 0.18 eV off on average (13% of the gap). That passed our check. Against 9 measured levels in insulators, which are less surely assigned, HSE06 gave a value for 7, and was 0.54 eV off on average (8% of the insulator's calculated gap), mostly too low. That missed our marks, but beat predicting no change between like cases. Against 36 measured valence offsets at insulators, HSE06 was 0.73 eV off on average (36% of their size), mostly too low. That missed our marks, but beat predicting no change between like cases. HSE06's isotropic hyperfine couplings were a median of 22% from 9 measured ones. That missed our marks, but beat predicting no change between like cases. This stack's HSE06 barrier for holes from Si into amorphous Si₃N₄, as a mean over its interfaces, is 0.43 eV (23%) under the median of 5 laboratories' measurements. This stack's HSE06 barrier for electrons from the valence edge of Si into amorphous Si₃N₄, as a mean over its interfaces, is 0.20 eV (6%) under one laboratory's measurement. At the nitride's K centre (a dangling bond on Si with three N behind it), HSE06 had the neutral's spin on that Si, as measured, at 6 of 6 sites, and the measured negative U at 2 of 6 sites (with no value at 1). The mean of its two levels was 1.22 eV too low (27% of the gap). This is no independent check. A 4×4 k-mesh moved r²SCAN's formation energies of seven defects by up to 0.03 eV (about 1%) in a stack on Si that is 12 Å wide, and a Si vacancy's by 0.18 eV (about 5%) in one of 11 Å. The search for forms had one round unless the method says two, and it can miss a lower one, above all in a glass. After one round, a harder search put some charge over 0.1 eV lower in r²SCAN in 18 of 70 random defects, by 0.55 eV on average (19% of those formation energies) and up to 1.3. After two, a third round did so in 8 of 50 others, by 0.47 eV on average (23% of those formation energies) and up to 1.0. A state with fewer than two unpaired electrons had our DFT code's light search for lower electronic states, and its standard one lowered none of 180 such states. In 139 defects, VASP's r²SCAN levels on the same structures differed by 0.02 eV on average (0.8% of the first layer's HSE06 gap). In 73 cases drawn at random, a wider search from another seed found a passivated form over 0.1 eV lower in r²SCAN for 21, by up to 3.44 eV (74% of its binding energy). In 69 cases, VASP's r²SCAN binding energy on the same structures differed by 0.03 eV on average (0.5%).", "notes": ["The lone interstitial: In HSE06's charge +1 it brings the new bonds Si55–H254 and Si65–H254. In HSE06's charge −1 it brings the new bond Si55–H254.", "At a level outside the gap of Si, one of the two charges would in time give its carrier to those bands. It stays at the defect here, since this thin cell's gap is wider or its own atoms hold it.", "With the passivant: In charge −1 the atoms ended in different forms in HSE06 and r²SCAN, so part of their difference is one of structure."], "conventions": "Edges, levels and orbitals count from each functional's own valence edge of Si, where that layer comes nearest to the bare defect, though a lone interstitial inside that layer counts from the edge at its own place. A built-in field makes that edge vary with depth, which moves any energy that changes the charge. A binding energy is what it takes to remove the passivant, and a reaction energy is negative where passivation gives energy off. An energy at an edge or at mid-gap has the Fermi level there in Si, and each defect in its lowest held charge. Atoms keep their numbers in the clean stack, added ones follow those, and z runs across the layers. Each near atom is at its periodic image nearest the defect, so a bond may cross the cell's edge. An IAO charge is an atom's charge in our DFT code's intrinsic atomic orbitals.", "band_edges_eV": {"HSE06": {"Si": {"valence": 0.0, "conduction": 1.13}, "amorphous Si₃N₄": {"valence": -1.53, "conduction": 2.91}}, "HISS": {"Si": {"valence": 0.0, "conduction": 1.41}, "amorphous Si₃N₄": {"valence": -1.82, "conduction": 3.46}}, "TASK": {"Si": {"valence": 0.0, "conduction": 1.0}, "amorphous Si₃N₄": {"valence": -1.42, "conduction": 3.09}}, "r²SCAN": {"Si": {"valence": 0.0, "conduction": 0.76}, "amorphous Si₃N₄": {"valence": -1.19, "conduction": 2.36}}, "G₀W₀ from HSE06, in the bulk crystal, on HSE06's scale, with no like correction to the defect's levels": {"known_error": "G₀W₀'s edges aren't shown to be better than the hybrids'. It has no vertex terms or vibrations, its gap of Si is 1.41 eV, or 26% over the 1.12 measured at room temperature, and a start from r²SCAN made seven crystals' gaps 6 to 15% narrower.", "Si": {"valence": -0.55, "conduction": 0.86}}}, "binding_energy_eV": {"against a free H atom": {"with both in charge +1": {"HSE06": 2.27, "HISS": 2.33, "r²SCAN": 2.22}, "with both in charge 0": {"HSE06": 2.05, "HISS": 2.09, "r²SCAN": 2.08}, "with both in charge −1": {"HSE06": 2.43, "HISS": 2.47, "r²SCAN": 2.4}, "with both in charge −2": {"HSE06": 2.46, "HISS": 2.51, "r²SCAN": 2.45}, "at the valence edge": {"HSE06": 2.27, "HISS": 2.33, "r²SCAN": 2.16}, "at mid-gap": {"HSE06": 2.08, "HISS": 2.09, "r²SCAN": 2.08}, "at the conduction edge": {"HSE06": 2.43, "HISS": 2.47, "r²SCAN": 2.4}}, "against interstitial H, as found at one place 8.5 Å into the Si": {"at the valence edge, where HSE06 gives that the charge +1": {"HSE06": 0.75, "r²SCAN": 0.78}, "at mid-gap, where HSE06 gives that the charge +1": {"HSE06": 1.12, "r²SCAN": 1.09}, "at the conduction edge, where HSE06 gives that the charge −1": {"HSE06": 1.49, "r²SCAN": 1.5}}}, "reaction_energy_at_mid-gap_eV": {"exchanging atoms with H₂ molecules": {"HSE06": 0.19, "HISS": 0.17, "r²SCAN": 0.25}}, "effect on the gap of Si": {"bare, it has a deep level in the gap; with the passivant, it has a deep level in the gap": ["HSE06", "HISS", "TASK", "r²SCAN"]}, "lowest_held_charges_as_the_Fermi_level_rises_through_that_gap": {"bare": {"HSE06": ["+1", "0", "−1"], "HISS": ["+1", "0", "−1"], "TASK": ["0", "−1"], "r²SCAN": ["0", "−1"]}, "passivated": {"HSE06": ["+1", "0", "−1"], "HISS": ["+1", "0", "−1"], "TASK": ["+1", "0", "−1"], "r²SCAN": ["+1", "0", "−1"]}}, "charge_transition_levels_eV": {"bare": {"+1/0": {"HSE06": 0.02, "HISS": 0.1, "TASK": -0.11, "r²SCAN": -0.06}, "0/−1": {"HSE06": 0.91, "HISS": 1.09, "TASK": 0.77, "r²SCAN": 0.69}, "−1/−2": {"HSE06": 1.37, "HISS": 1.65, "TASK": 1.26, "r²SCAN": 1.12}}, "passivated": {"+1/0": {"HSE06": 0.23, "HISS": 0.34, "TASK": 0.08, "r²SCAN": 0.08}, "0/−1": {"HSE06": 0.54, "HISS": 0.7, "TASK": 0.41, "r²SCAN": 0.37}, "−1/−2": {"HSE06": 1.34, "HISS": 1.61, "TASK": 1.18, "r²SCAN": 1.07}}}, "agreement_of_the_functionals": {"spread_of_the_binding_energy_at_mid-gap": "0.01 eV, or 0% of HSE06's binding energy", "all_give_the_reaction_with_the_elements_one_sign": true}, "bare_at_mid-gap_in_HSE06": [{"charge": "0", "net_spin_moment_mu_B": 0, "atoms": [{"atom": "Pt254", "bonds_angstrom": {"Si104": 2.325, "Si85": 2.365, "Si87": 2.367, "Si105": 2.379}, "bond_angles_degrees": [88.9, 95.4, 105.5, 108.8, 124.7, 130.4], "iao_charge": 0.26}], "new_bonds_angstrom": {"Si85–Pt254": 2.37, "Si87–Pt254": 2.37, "Si104–Pt254": 2.32, "Si105–Pt254": 2.38}, "largest_move_of_a_host_atom_angstrom": {"within 5 Å": 0.2, "beyond": 0.07}, "localised_orbitals": [{"eV": 1.0, "spin": "both", "filling": 0.0, "share_on_the_near_atoms": 0.72, "largest_shares": {"Pt254": 0.2, "Si85": 0.12, "Si87": 0.09, "Si90": 0.07}}, {"eV": 1.19, "spin": "both", "filling": 0.0, "share_on_the_near_atoms": 0.71, "largest_shares": {"Pt254": 0.2, "Si104": 0.12, "Si95": 0.09, "Si102": 0.08}}], "included_correction_for_periodic_images_eV": 0.0}], "passivated_in_HSE06": [{"charge": "+1", "net_spin_moment_mu_B": 0, "atoms": [{"atom": "Pt254", "bonds_angstrom": {"H255": 1.669, "Si87": 2.354, "Si104": 2.36, "Si85": 2.427}, "bond_angles_degrees": [76.9, 90.1, 100.1, 100.7, 103.2, 166.7], "iao_charge": 0.33}, {"atom": "H255", "bonds_angstrom": {"Pt254": 1.669, "Si105": 1.75}, "bond_angles_degrees": [96.3], "iao_charge": -0.12}], "new_bonds_angstrom": {"Si85–Pt254": 2.43, "Si87–Pt254": 2.35, "Si104–Pt254": 2.36, "Si105–H255": 1.75, "Pt254–H255": 1.67}, "largest_move_of_a_host_atom_angstrom": {"within 5 Å": 0.26, "beyond": 0.16}, "localised_orbitals": [{"eV": 0.42, "spin": "both", "filling": 0.0, "share_on_the_near_atoms": 0.7, "largest_shares": {"Pt254": 0.18, "Si85": 0.15, "Si105": 0.06, "Si104": 0.05}}, {"eV": 0.74, "spin": "both", "filling": 0.0, "share_on_the_near_atoms": 0.72, "largest_shares": {"Pt254": 0.2, "Si104": 0.14, "Si95": 0.06, "Si87": 0.06}}], "included_correction_for_periodic_images_eV": 0.05}, {"charge": "0", "net_spin_moment_mu_B": 1, "atoms": [{"atom": "Pt254", "bonds_angstrom": {"H255": 1.636, "Si104": 2.355, "Si87": 2.367, "Si85": 2.406}, "bond_angles_degrees": [70.5, 95.3, 100.6, 101.9, 105.4, 163.7], "iao_charge": 0.36}, {"atom": "H255", "bonds_angstrom": {"Pt254": 1.636}, "iao_charge": -0.14}], "new_bonds_angstrom": {"Si85–Pt254": 2.41, "Si87–Pt254": 2.37, "Si104–Pt254": 2.36, "Pt254–H255": 1.64}, "largest_move_of_a_host_atom_angstrom": {"within 5 Å": 0.16, "beyond": 0.07}, "hirshfeld_spins": {"Pt254": 0.21, "Si85": 0.15, "Si105": 0.09, "Si104": 0.05}, "hyperfine_couplings_MHz": [{"atom": "Pt254", "isotope": "Pt-195", "isotropic": -133.1, "principal_values": [-354.0, -323.0, 277.8]}, {"atom": "Si85", "isotope": "Si-29", "isotropic": -82.2, "principal_values": [-131.0, -58.8, -56.7]}, {"atom": "Si114", "isotope": "Si-29", "isotropic": -62.3, "principal_values": [-72.3, -58.0, -56.7]}, {"atom": "Si113", "isotope": "Si-29", "isotropic": -40.7, "principal_values": [-49.4, -36.5, -36.2]}], "localised_orbitals": [{"eV": 0.74, "spin": "down", "filling": 0.0, "share_on_the_near_atoms": 0.65, "largest_shares": {"Pt254": 0.18, "Si85": 0.14, "Si105": 0.08, "Si104": 0.06}}, {"eV": 1.08, "spin": "up", "filling": 0.0, "share_on_the_near_atoms": 0.7, "largest_shares": {"Pt254": 0.19, "Si104": 0.14, "Si95": 0.08, "Si102": 0.06}}, {"eV": 1.17, "spin": "down", "filling": 0.0, "share_on_the_near_atoms": 0.69, "largest_shares": {"Pt254": 0.18, "Si104": 0.12, "Si95": 0.08, "Si102": 0.07}}], "included_correction_for_periodic_images_eV": 0.0}, {"charge": "−1", "net_spin_moment_mu_B": 0, "atoms": [{"atom": "Pt254", "bonds_angstrom": {"H255": 1.625, "Si104": 2.339, "Si85": 2.368, "Si87": 2.37, "Si105": 2.375}, "iao_charge": 0.36}, {"atom": "H255", "bonds_angstrom": {"Pt254": 1.625}, "iao_charge": -0.17}], "new_bonds_angstrom": {"Si85–Pt254": 2.37, "Si87–Pt254": 2.37, "Si104–Pt254": 2.34, "Si105–Pt254": 2.38, "Pt254–H255": 1.63}, "largest_move_of_a_host_atom_angstrom": {"within 5 Å": 0.21, "beyond": 0.07}, "localised_orbitals": [{"eV": 0.39, "spin": "both", "filling": 1.0, "share_on_the_near_atoms": 0.57, "largest_shares": {"Pt254": 0.15, "Si85": 0.12, "Si105": 0.07, "Si104": 0.05}}], "included_correction_for_periodic_images_eV": 0.08, "near_atoms_angstrom": {"Pt254": [0.56, -0.34, -0.35], "H255": [-0.86, 0.24, 0.19], "Si105": [0.69, 0.99, 1.61], "Si85": [-1.22, -0.58, -1.89], "Si104": [0.77, -2.21, 1.04], "Si87": [2.45, -0.69, -1.74], "Si109": [-1.5, 0.64, 2.68], "Si93": [-3.16, -0.65, -0.59], "Si95": [0.7, 3.21, 0.0], "Si100": [-3.12, 1.09, 0.98], "Si112": [-1.28, -2.4, 2.29], "Si73": [-1.28, 1.41, -3.07], "Si83": [-1.19, 3.23, -1.52], "Si114": [2.86, 0.53, 2.59], "N219": [-1.71, -1.03, 3.4], "Si103": [-3.18, -2.47, 0.89], "Si78": [2.54, 1.31, -3.01], "Si94": [0.74, -4.09, -0.51], "Si92": [-3.11, 3.23, -0.12]}}, {"charge": "−2", "net_spin_moment_mu_B": 1, "atoms": [{"atom": "Pt254", "bonds_angstrom": {"H255": 1.625, "Si87": 2.34, "Si85": 2.343, "Si105": 2.358, "Si104": 2.362}, "iao_charge": 0.37}, {"atom": "H255", "bonds_angstrom": {"Pt254": 1.625}, "iao_charge": -0.21}], "new_bonds_angstrom": {"Si85–Pt254": 2.34, "Si87–Pt254": 2.34, "Si104–Pt254": 2.36, "Si105–Pt254": 2.36, "Pt254–H255": 1.63}, "largest_move_of_a_host_atom_angstrom": {"within 5 Å": 0.17, "beyond": 0.07}, "hirshfeld_spins": {"Pt254": 0.23, "Si85": 0.14, "Si87": 0.09, "Si90": 0.07}, "hyperfine_couplings_MHz": [{"atom": "Pt254", "isotope": "Pt-195", "isotropic": -61.5, "principal_values": [-318.3, -190.5, 324.3]}, {"atom": "Si85", "isotope": "Si-29", "isotropic": -186.2, "principal_values": [-218.2, -170.6, -169.9]}, {"atom": "Si87", "isotope": "Si-29", "isotropic": -99.2, "principal_values": [-117.3, -90.8, -89.6]}, {"atom": "Si99", "isotope": "Si-29", "isotropic": -70.0, "principal_values": [-75.1, -67.8, -67.1]}], "localised_orbitals": [{"eV": 0.71, "spin": "up", "filling": 1.0, "share_on_the_near_atoms": 0.64, "largest_shares": {"Pt254": 0.16, "Si105": 0.15, "Si87": 0.09, "Si85": 0.06}}, {"eV": 0.8, "spin": "down", "filling": 1.0, "share_on_the_near_atoms": 0.66, "largest_shares": {"Pt254": 0.16, "Si105": 0.16, "Si87": 0.1, "Si85": 0.05}}, {"eV": 1.22, "spin": "up", "filling": 1.0, "share_on_the_near_atoms": 0.71, "largest_shares": {"Pt254": 0.18, "Si85": 0.13, "Si87": 0.09, "Si90": 0.07}}], "included_correction_for_periodic_images_eV": 0.33}], "hydrogen's_vibrations_in_r²SCAN": {"charge": "−1", "stretches_with_only_that_bond's_atoms_moving_per_cm": [{"bond": "Pt254–H255", "length_angstrom": 1.627, "with_H": {"harmonic": 1916, "anharmonic_fundamental": 1813}, "with_D": {"harmonic": 1359, "anharmonic_fundamental": 1307}}], "harmonic_modes_of_its_H_with_all_other_atoms_held_per_cm": [529, 665, 1914], "their_zero_point_energy_eV": {"H": 0.193, "D": 0.136}}, "higher_forms_with_the_passivant": {"charge +1": {"r²SCAN": [{"eV_higher": 0.12, "net_spin_moment_mu_B": 0, "new_bonds_angstrom": {"Si85–Pt254": 2.36, "Si87–Pt254": 2.43, "Si104–Pt254": 2.35, "Si105–H255": 1.83, "Pt254–H255": 1.65}}, {"eV_higher": 0.2, "net_spin_moment_mu_B": 0, "new_bonds_angstrom": {"Si87–Pt254": 2.41, "Si104–Pt254": 2.34, "Si105–Pt254": 2.44, "Pt254–H255": 1.65}}, {"eV_higher": 0.39, "net_spin_moment_mu_B": 0, "new_bonds_angstrom": {"Si85–Pt254": 2.36, "Si87–Pt254": 2.36, "Si104–Pt254": 2.37, "Si105–N245": 2.05, "Pt254–H255": 1.62}}]}, "charge 0": {"HSE06": [{"eV_higher": 0.07, "net_spin_moment_mu_B": 1, "new_bonds_angstrom": {"Si85–Pt254": 2.39, "Si87–Pt254": 2.41, "Si104–Pt254": 2.34, "Si105–Pt254": 2.42, "Pt254–H255": 1.62}}, {"eV_higher": 0.14, "net_spin_moment_mu_B": 1, "new_bonds_angstrom": {"Si85–Pt254": 2.37, "Si87–Pt254": 2.38, "Si104–Pt254": 2.37, "Si105–Pt254": 2.43, "Pt254–H255": 1.62}}], "r²SCAN": [{"eV_higher": 0.07, "net_spin_moment_mu_B": 1, "new_bonds_angstrom": {"Si85–Pt254": 2.38, "Si87–Pt254": 2.4, "Si104–Pt254": 2.34, "Si105–Pt254": 2.42, "Pt254–H255": 1.62}}]}, "charge −1": {"HSE06": [{"eV_higher": 0.04, "net_spin_moment_mu_B": 0, "new_bonds_angstrom": {"Si85–Pt254": 2.35, "Si87–Pt254": 2.36, "Si104–Pt254": 2.37, "Si105–Pt254": 2.39, "Pt254–H255": 1.63}}, {"eV_higher": 0.38, "net_spin_moment_mu_B": 2, "new_bonds_angstrom": {"Si85–Pt254": 2.36, "Si87–Pt254": 2.36, "Si104–Pt254": 2.37, "Si105–Pt254": 2.39, "Pt254–H255": 1.62}}], "r²SCAN": [{"eV_higher": 0.3, "net_spin_moment_mu_B": 2, "new_bonds_angstrom": {"Si85–Pt254": 2.36, "Si87–Pt254": 2.36, "Si104–Pt254": 2.36, "Si105–Pt254": 2.39, "Pt254–H255": 1.62}}]}, "charge −2": {"HSE06": [{"eV_higher": 0.13, "net_spin_moment_mu_B": 1, "new_bonds_angstrom": {"Si85–Pt254": 2.34, "Si87–Pt254": 2.36, "Si104–Pt254": 2.34, "Si105–Pt254": 2.35, "Pt254–H255": 1.61}}], "r²SCAN": [{"eV_higher": 0.09, "net_spin_moment_mu_B": 1, "new_bonds_angstrom": {"Si85–Pt254": 2.36, "Si87–Pt254": 2.35, "Si104–Pt254": 2.34, "Si105–Pt254": 2.36, "Pt254–H255": 1.62}}, {"eV_higher": 0.14, "net_spin_moment_mu_B": 1, "new_bonds_angstrom": {"Si85–Pt254": 2.35, "Si87–Pt254": 2.36, "Si104–Pt254": 2.35, "Si105–Pt254": 2.36, "Pt254–H255": 1.62}}, {"eV_higher": 0.39, "net_spin_moment_mu_B": 1, "new_bonds_angstrom": {"Si85–Pt254": 2.35, "Si104–Pt254": 2.34, "Si105–Pt254": 2.35, "Pt254–H255": 1.63}}]}}, "run_times": ["r²SCAN relaxation in our DFT code, 24 runs (253 to 254 atoms): 48 to 325 s each on 16 vCPUs (AMD EPYC, Intel Xeon).", "search of the defect's forms with the learned potential PET-MAD, 6 runs (253 to 254 atoms): 272 to 638 s each on 16 vCPUs (AMD EPYC, Intel Xeon).", "r²SCAN single point with a search for lower states in our DFT code, 4 runs (253 to 254 atoms): 81 to 164 s each on 16 vCPUs (AMD EPYC).", "r²SCAN rough single points on the proposed forms in our DFT code, 16 runs (253 to 254 atoms): 26 to 255 s each on 16 vCPUs (AMD EPYC, AMD EPYC 9755, Intel Xeon, Intel Xeon 6975P-C).", "r²SCAN relaxation in our DFT code, 84 runs (253 to 254 atoms): 11 to 28 s each on one H100.", "relaxations with a learned potential, and not DFT, 28 runs (253 to 254 atoms): 3 to 14 s each on one shared H100.", "r²SCAN single point with a search for lower states in our DFT code, 16 runs (253 to 254 atoms): 12 to 29 s each on one H100.", "HSE06 relaxation in our DFT code (253 atoms): 280 s on 16 vCPUs (AMD EPYC).", "HSE06 single point with a search for lower states in our DFT code (253 atoms): 389 s on 32 vCPUs (AMD EPYC).", "HSE06 relaxation in our DFT code, 21 runs (253 to 254 atoms): 14 to 29 s each on one H100.", "HSE06 single point with a search for lower states in our DFT code, 10 runs (253 to 254 atoms): 31 to 51 s each on one H100.", "HISS single point with a search for lower states in our DFT code, 9 runs (253 to 254 atoms): 49 to 62 s each on one H100.", "HISS single point with a search for lower states in our DFT code (253 atoms): 376 s on 32 vCPUs (AMD EPYC).", "TASK single point with a search for lower states in our DFT code, 9 runs (253 to 254 atoms): 13 to 25 s each on one H100.", "TASK single point with a search for lower states in our DFT code (253 atoms): 80 s on 16 vCPUs (AMD EPYC).", "r²SCAN displacements of hydrogen in our DFT code (254 atoms): 537 s on 16 vCPUs (AMD EPYC 9755).", "HSE06 relaxation in our DFT code (254 atoms): 26 s on one H200.", "HSE06 single point with a search for lower states in our DFT code, 2 runs (254 atoms): 33 s each on one H200."]}